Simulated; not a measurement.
{"formula": "Ba2AgIn4Sn3", "space_group": "P-4m2", "property": "Bader charges", "method": {"name": "r²SCAN, with Bader's analysis of the density", "program": "our DFT code", "known_error": "In our tests on over 100 crystals, our DFT code's and VASP's mean charges of an element differed by 0.01 e in the median, and by about 0.3 e at most, in perchlorates, where our DFT code's match a calculation with all the electrons."}, "notes": ["Sites are numbered by element in the order of the structure's list, and are given only where an element's atoms differ by 0.05 e or more.", "A Bader charge is not an oxidation state: in a salt it's usually smaller, and in an alloy it also counts how the atoms share the space.", "Our own script averages the atoms' charges, and gives any maximum of the density on a bond between two like atoms of a non-metal or metalloid to those atoms.", "Electrons between the atoms, as in an electride, count as an atom's unless the density has a maximum there.", "The values leave out spin–orbit coupling.", "The remaining notes are on the crystal's structure and ground state.", "r²SCAN puts grey tin, the reference for Sn, about 0.1 eV per atom too far below white tin, the metal (against the real difference in Mehl et al., arXiv:2010.07168). So a metal's formation energy can be about 0.1 eV too high for each Sn atom, as our fit to measured intermetallics also finds, with a wide scatter. That changes its energy above the hull only where elemental Sn is a competing phase."], "structure": {"cell": {"a": 5.127, "c": 11.557}, "sites": [["Ba", "2g", 0, 0.5, 0.2389], ["Ag", "1a", 0, 0, 0], ["In", "1c", 0.5, 0.5, 0.5], ["In", "1d", 0, 0, 0.5], ["In", "2g", 0, 0.5, 0.8807], ["Sn", "1b", 0.5, 0.5, 0], ["Sn", "2g", 0, 0.5, 0.6324]], "relaxed_in": "r²SCAN", "starting_structure": "a calculated one from the Alexandria database"}, "values": {"mean_charges_e": {"Ba": 1.3, "Ag": -0.6, "In": -0.08, "Sn": -0.56}, "charges_of_unlike_sites_e": {"In1": -0.05, "In2": -0.04, "In3": -0.11, "Sn1": -0.44, "Sn2": -0.62}, "mean_basin_volumes_Å3": {"Ba": 30.5, "Ag": 27.9, "In": 28.4, "Sn": 33.8}}, "ground_state": {"method": "r²SCAN", "program": "our DFT code", "energy_above_hull_meV_per_atom": 59, "magnetic_order": "none"}, "run_times": {"this_property": ["Our DFT code, r²SCAN single point with Bader charges (10 atoms, 294 k-points): 44 s on 4 vCPUs (AMD EPYC)."]}}